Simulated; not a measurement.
{"formula": "C36H44", "space_group": "P-1", "property": "Bader charges", "method": {"name": "r²SCAN+rVV10, with Bader's analysis of the density", "program": "our DFT code", "known_error": "In our tests on over 100 crystals, our DFT code's and VASP's mean charges of an element differed by 0.01 e in the median, and by about 0.3 e at most, in perchlorates, where our DFT code's match a calculation with all the electrons."}, "notes": ["Sites are numbered by element in the order of the structure's list, and are given only where an element's atoms differ by 0.05 e or more.", "A Bader charge is not an oxidation state: in a salt it's usually smaller, and in an alloy it also counts how the atoms share the space.", "Our own script averages the atoms' charges, and gives any maximum of the density on a bond between two like atoms of a non-metal or metalloid to those atoms.", "The remaining notes are on the crystal's structure and ground state.", "In a crystal of molecules, the gap in r²SCAN+rVV10 was typically 35 to 45% narrower than by G₀W₀ in our tests."], "structure": {"cell": {"a": 8.208, "b": 8.773, "c": 9.025, "alpha": 87.66, "beta": 79.12, "gamma": 86.61}, "sites": [["C", "2i", 0.0013, 0.2757, 0.0579], ["C", "2i", 0.0161, 0.1655, 0.8149], ["C", "2i", 0.0615, 0.9168, 0.2947], ["C", "2i", 0.0714, 0.8085, 0.0358], ["C", "2i", 0.0972, 0.6999, 0.4879], ["C", "2i", 0.1592, 0.3356, 0.0128], ["C", "2i", 0.1717, 0.2218, 0.7692], ["C", "2i", 0.182, 0.8108, 0.3677], ["C", "2i", 0.2225, 0.5853, 0.5406], ["C", "2i", 0.2297, 0.4233, 0.1132], ["C", "2i", 0.2393, 0.8735, 0.9835], ["C", "2i", 0.2483, 0.3063, 0.8635], ["C", "2i", 0.3272, 0.8327, 0.8255], ["C", "2i", 0.3844, 0.4727, 0.0603], ["C", "2i", 0.41, 0.3621, 0.8109], ["C", "2i", 0.4072, 0.1655, 0.3663], ["C", "2i", 0.4744, 0.4419, 0.9102], ["C", "2i", 0.5006, 0.8936, 0.7846], ["H", "2i", 0.0044, 0.6397, 0.4436], ["H", "2i", 0.0364, 0.0365, 0.6165], ["H", "2i", 0.0286, 0.7645, 0.5836], ["H", "2i", 0.0646, 0.7012, 0.8288], ["H", "2i", 0.1274, 1.0138, 0.2375], ["H", "2i", 0.1667, 0.5145, 0.637], ["H", "2i", 0.1588, 0.4464, 0.2251], ["H", "2i", 0.2256, 0.9983, 0.9915], ["H", "2i", 0.239, 0.2003, 0.6556], ["H", "2i", 0.2638, 0.8793, 0.418], ["H", "2i", 0.2531, 0.8763, 0.7421], ["H", "2i", 0.2629, 0.7455, 0.2793], ["H", "2i", 0.2779, 0.5086, 0.4499], ["H", "2i", 0.2793, 0.1304, 0.3934], ["H", "2i", 0.3211, 0.8359, 0.0624], ["H", "2i", 0.3235, 0.6432, 0.5741], ["H", "2i", 0.3379, 0.7082, 0.8169], ["H", "2i", 0.4026, 0.2904, 0.3645], ["H", "2i", 0.4292, 0.1418, 0.1268], ["H", "2i", 0.4731, 0.3397, 0.6964], ["H", "2i", 0.4699, 0.1249, 0.4585], ["H", "2i", 0.492, 0.0189, 0.7819]], "relaxed_in": "r²SCAN+rVV10", "starting_structure": "a measured one from the Crystallography Open Database"}, "values": {"mean_charges_e": {"C": -0.01, "H": 0.01}, "charges_of_unlike_sites_e": {"C1": -0.04, "C2": -0.02, "C3": 0.02, "C4": -0.02, "C5": 0.03, "C6": -0.01, "C7": -0.05, "C8": 0.02, "C9": -0.02, "C10": -0.01, "C11": 0.02, "C12": -0.02, "C13": 0.03, "C14": -0.05, "C15": -0.02, "C16": -0.02, "C17": -0.06, "C18": 0.04, "H1": 0.0, "H2": 0.0, "H3": -0.02, "H4": 0.04, "H5": 0.02, "H6": 0.01, "H7": 0.05, "H8": 0.03, "H9": 0.04, "H10": -0.01, "H11": -0.01, "H12": 0.0, "H13": -0.01, "H14": 0.0, "H15": 0.01, "H16": 0.0, "H17": 0.0, "H18": 0.0, "H19": 0.0, "H20": 0.05, "H21": -0.01, "H22": -0.01}, "mean_basin_volumes_Å3": {"C": 9.5, "H": 6.7}}, "ground_state": {"method": "r²SCAN+rVV10", "program": "our DFT code", "energy_above_hull_meV_per_atom": 100, "magnetic_order": "none"}, "run_times": {"this_property": ["Our DFT code, r²SCAN+rVV10 single point with Bader charges (80 atoms, 72 k-points): 34 s on 16 vCPUs (AMD EPYC)."]}}